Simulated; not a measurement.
{"formula": "Li9Al4", "space_group": "C2/m", "property": "electric field gradients and quadrupole couplings", "method": {"name": "r²SCAN", "program": "dft", "known_error": "In our tests on 74 crystals, 83 quadrupole couplings of various elements lay typically 10% from the measured ones, and within 25% four times in five, though small ones can be far off."}, "notes": ["The gradients are for atoms at rest. Vzz is the tensor's principal value of largest size. A coupling is the size of eQVzz/h, for the isotope's tabulated quadrupole moment Q (Stone, IAEA, INDC(NDS)-0833, 2021). A site's number counts its element's sites in the structure's order."], "caution": "Some of these results are doubtful; see the notes after them.", "structure": {"cell": {"a": 18.767, "b": 4.47, "c": 5.378, "beta": 105.38}, "sites": [["Li", "2a", 0, 0, 0], ["Li", "4i", 0.0858, 0, 0.6411], ["Li", "4i", 0.2329, 0, 0.8414], ["Li", "4i", 0.3082, 0, 0.4754], ["Li", "4i", 0.4564, 0, 0.6737], ["Al", "4i", 0.1507, 0, 0.2141], ["Al", "4i", 0.3855, 0, 0.0642]], "relaxed_in": "r²SCAN", "starting_structure": "a measured one from the Crystallography Open Database"}, "values": {"sites": {"Li1": {"Vzz_1e21_V_per_m2": -0.11, "asymmetry": 0.8, "isotope": "7Li", "quadrupole_coupling_size_MHz": 0.103, "highest_NQR_line_MHz": 0.057}, "Li2": {"Vzz_1e21_V_per_m2": 0.08, "asymmetry": 0.26, "isotope": "7Li", "quadrupole_coupling_size_MHz": 0.075, "highest_NQR_line_MHz": 0.038}, "Li3": {"Vzz_1e21_V_per_m2": -0.03}, "Li4": {"Vzz_1e21_V_per_m2": -0.01}, "Li5": {"Vzz_1e21_V_per_m2": 0.05, "asymmetry": 0.77, "isotope": "7Li", "quadrupole_coupling_size_MHz": 0.046, "highest_NQR_line_MHz": 0.025}, "Al1": {"Vzz_1e21_V_per_m2": 1.07, "asymmetry": 0.83, "Vzz_axis": "at 89° to its shortest bond (to Al)", "isotope": "27Al", "quadrupole_coupling_size_MHz": 3.79, "highest_NQR_line_MHz": 1.03}, "Al2": {"Vzz_1e21_V_per_m2": 1.47, "asymmetry": 0.72, "Vzz_axis": "at 88° to its shortest bond (to Al)", "isotope": "27Al", "quadrupole_coupling_size_MHz": 5.2, "highest_NQR_line_MHz": 1.44}}}, "ground_state": {"method": "r²SCAN", "program": "dft", "energy_above_hull_meV_per_atom": 0, "magnetic_order": "none"}, "notes_on_the_results": {"notes": ["By Löwdin's projections, Al1's p orbital along the axis of Vzz holds 1.04 electrons, and the two across it 0.97 each on average; Al2's p orbital along the axis of Vzz holds 1.01 electrons, and the two across it 0.97 each on average. These counts move charge from anions to cations, so they compare only between sites with like neighbours, and to about 0.03 electron. In our tests an imbalance of under 0.2 electron followed the gradient poorly.", "At Li1, Li2, Li3, Li4 and Li5, a coarser mesh of k-points may change the gradient by up to a quarter, or by 0.04 × 10²¹ V/m² where it is small.", "At Li3 the asymmetry comes out as 0.49, and 7Li's coupling and highest NQR line as 0.032 and 0.017 MHz. Only Vzz is given as a value, and it shows only that the gradient is near zero, since in a metal so small a one may be mostly the k-mesh's noise.", "At Li4 the asymmetry comes out as 0.90, and 7Li's coupling and highest NQR line as 0.011 and 0.006 MHz. Only Vzz is given as a value, and it shows only that the gradient is near zero, since in a metal so small a one may be mostly the k-mesh's noise.", "Where the asymmetry is near 1, Vzz's sign and axis say little."]}, "run_times": {"this_property": ["r²SCAN single point with electric field gradients, 2 runs (13 atoms): 5 s (405 k-points) and 8 s (972 k-points) on 16 vCPUs (AMD EPYC).", "r²SCAN single point (13 atoms, 405 k-points): 6 s on 16 vCPUs (AMD EPYC).", "Together these used 5.1 vCPU-minutes."]}}